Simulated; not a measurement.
{"formula": "Nb5V", "space_group": "C2/m", "property": "relaxed structure and formation energy", "method": {"name": "r²SCAN", "program": "dft", "known_error": "On magnetic metals in our tests, it missed measured formation enthalpies by 0.08 eV per atom and volumes by 2% on average. Its competing phases and elements may have used any of our builds. Put on one zero, their energies agreed within 0.13 meV per atom in nine of ten, but about one magnetic run in fifty ended in another state."}, "notes": ["A learned potential took the relaxation's first steps, and DFT finished it. No distortion of lower symmetry was looked for, except any that an order of spins or orbitals brings, so the crystal may be unstable against one.", "The hull is built from a list of measured and predicted phases of these elements, in the same method. Most of those were relaxed by a learned potential and then loosely by DFT, which in a few left the potential's cell as it was.", "In our tests the cohesive energies of 22 transition metals missed by 0.4 eV per atom on average, and a compound carries its elements' errors in proportion.", "The states at the Fermi level are averaged over about 0.1 eV.", "A label such as Nb1 counts that element's sites, in the structure's order.", "The formation energy is relative to bcc Nb and bcc V.", "Our list of phases has no other structure of this formula, so none was compared.", "r²SCAN can give a metal moments that are too large, or that the real one lacks, and can choose the wrong order."], "caution": "Some of these results are doubtful; see the notes after them.", "values": {"formation_energy_eV_per_atom": 0.021, "energy_above_hull_meV_per_atom": 37, "cohesive_energy_eV_per_atom": 6.12, "band_gap_eV": 0.0, "states_at_fermi_level_per_eV_per_atom": 1.18, "unenhanced_sommerfeld_coefficient_mJ_per_K2_per_mol_of_atoms": 2.78, "density_g_per_cm3": 8.17, "volume_Å3_per_atom": 17.46, "magnetic_order": "antiferromagnetic", "kind_of_order_is_decided_in_this_method": true, "net_moment_μB_per_formula_unit": 0.0, "dimensions_of_bonding": 3, "is_polar": false, "nearest_neighbours_Å": {"Nb–Nb": 2.81, "Nb–V": 2.81}, "neighbours": {"Nb1": "12 Nb (8 at 2.81 to 2.84 and 4 at 3.28 to 3.30 Å) and 2 V at 3.26 Å", "Nb2": "3 V (2 at 2.82 and 1 at 3.26 Å) and 11 Nb (6 at 2.82 to 2.85 and 5 at 3.23 to 3.30 Å)", "Nb3": "2 V at 2.81 Å and 12 Nb at 2.81 to 3.30 Å", "V": "12 Nb (4 at 2.81, 4 at 2.82 and 4 at 3.26 Å) and 2 V at 3.28 Å"}, "lowest_mixture_of_other_formulas": [{"formula": "Nb", "share_of_atoms": 0.75}, {"formula": "NbV2", "space_group": "P6_3/mmc", "share_of_atoms": 0.25, "formation_energy_eV_per_atom": -0.063, "structure_is_by_analogy": true}], "energy_above_that_mixture_meV_per_atom": 37}, "structure": {"cell": {"a": 10.305, "b": 3.28, "c": 6.524, "beta": 108.15}, "sites": [["Nb", "2a", 0, 0, 0], ["Nb", "4i", 0.3334, 0, 0.6642], ["Nb", "4i", 0.337, 0, 0.171], ["V", "2c", 0, 0, 0.5]], "relaxed_in": "r²SCAN", "before_relaxation": {"source": "a calculated one from the Alexandria database", "space_group": "C2/m", "cell": {"a": 10.35, "b": 3.273, "c": 6.538, "beta": 108.03}, "sites": [["Nb", "2a", 0, 0, 0], ["Nb", "4i", 0.3359, 0, 0.6621], ["Nb", "4i", 0.3373, 0, 0.1741], ["V", "2c", 0, 0, 0.5]]}}, "notes_on_the_results": {"notes": ["The relaxed crystal is itself among the listed phases, one from Alexandria.", "A non-collinear magnetic order, of which none was calculated, is likely to be lower.", "In its magnetic order, a distortion strains the crystal by up to 0.2%, which is averaged out in the structure that is given."]}, "run_times": {"relaxation_and_ground_state": ["The learned potential PET-OMat, first guess at the structure, which DFT may not use (6 atoms): 10 s on 4 vCPUs (Intel Xeon).", "r²SCAN single point, 13 runs: from 12 s (6 atoms, 384 k-points, spin-polarised, light settings) to 3.0 min (12 atoms, 512 k-points, spin-polarised) on 4 vCPUs, summing to 14 min.", "r²SCAN single point, 3 runs (24 atoms, spin-polarised): from 42 s (96 k-points, light settings) to 82 s (256 k-points) on 16 vCPUs (AMD EPYC), summing to 2.8 min.", "r²SCAN single point (24 atoms, 96 k-points, spin-polarised, light settings): 4 s on one H100 GPU.", "r²SCAN relaxation, 2 runs (6 atoms, spin-polarised, 8 steps): 96 s (400 k-points) and 1.8 min (972 k-points) on 4 vCPUs (Intel Xeon).", "r²SCAN relaxation, 3 runs (spin-polarised, 6 steps): from 34 s (12 atoms, 210 k-points) to 60 s (24 atoms, 96 k-points) on 16 vCPUs (AMD EPYC), summing to 2.1 min.", "r²SCAN single point with band energies (24 atoms, 256 k-points, bands at 286 k-points, spin-polarised): 3.5 min on 16 vCPUs (AMD EPYC).", "Together these used 3.4 vCPU-hours and 4 s of an H100."]}}